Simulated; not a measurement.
{"fragment": "CCCCC", "formula": "C5", "face": "Ir(211)", "about": "Part of a survey of atoms and small clusters of C, B, Si and P, some with N or O, which a precursor or co-reactant might leave in the thermal atomic layer deposition of Ir on itself. The slab was cut from the crystal at rev-vdW-DF2's lattice (a = 3.859 Å), and is 8.5 Å thick, with its lowest 50% of atoms held. It has (111) terraces three atoms wide, between (100) steps. In rev-vdW-DF2's tests of this slab with Cl, CO and an adatom, a finer k-mesh than the energies' moved an energy of adsorption by up to 0.008 eV (0.4%), a wider cell (where the site was the same) by 0.009 eV (0.5%), and more held layers by 0.02 eV (1.2%), where the percentages are of those energies' mean size.", "method": "Plane-wave PAW DFT. rev-vdW-DF2 made the structures and vibrations, from starts that learned potentials proposed, and r²SCAN+rVV10, optB88-vdW and RPBE are single points on those structures. optB88-vdW is close kin to rev-vdW-DF2, so their agreement shows little, and RPBE has no dispersion, so it binds large fragments too weakly. A star marks what is adsorbed. Each fragment is alone in its cell on a clean face, where a film that grows is crowded and rough. Energies are electronic, with no zero-point energy unless they say so. The slab is Ir72, with its lowest 36 atoms held, in a cell of 1.09 nm² by 22.5 Å, with a dipole correction. Its k-mesh is 2×2 shifted for structures and 3×3 shifted for energies, which are extrapolated from a Gaussian smearing of 0.2 eV. Each energy had a search for lower electronic states. rev-vdW-DF2's also tested for a magnet, and the other methods have spin only where it found one. Free molecules and solids were relaxed in rev-vdW-DF2 too, in cells and meshes of their own, and each method has one cutoff for them and the slab. Atoms count as bonded within 1.22 times the sum of their covalent radii plus 0.1 Å, and hollows of different stacking aren't told apart. Wavenumbers are with the slab held still, so by the reduced mass the stretch of a bond to one of its atoms is too low, by up to about half where that atom is much the lighter.", "search": "The learned potential PET-MAD relaxed 112 starts, which were made by docking it at random sites. It then tried 96 changes to the lowest. Another learned potential relaxed 144 more starts. DFT relaxed 3 of the proposed structures.", "known_errors": ["Against 9 binding energies of H, O and small molecules on Ru, Rh and Ir, derived from measurements, the mean absolute error was 0.33 eV (29% of the mean size) in rev-vdW-DF2, 0.49 (43%) in r²SCAN+rVV10, 0.33 (29%) in optB88-vdW and 0.29 (25%) in RPBE. In rev-vdW-DF2, all of them were too strong. RPBE's error is mostly that of NH₃ and two alkanes, which it binds too weakly or not at all. In rev-vdW-DF2, 7 differences between them of over 0.2 eV (0.61 on average) were 25% off, and 100% had the right sign. So rev-vdW-DF2 missed our pass mark (0.2 eV and 25%, with differences under 50% off and 85% right in sign). Trends between faces are barely tested. No measured case had a halogen, a precursor or a large ligand, or was on Mo or a compound.", "No measured case had B, Si, P, a bare cluster or a C–C scission, and the error in an energy of formation grows with each atom.", "A random 75 early fragments were searched again, about three times as hard and from another seed. In rev-vdW-DF2 that found a state over 0.1 eV lower (3% of a mean formation energy) in 6 of them, by at most 0.8 eV. The larger ones among them had had about 50 to 65 starts on PET-MAD, where later ones have 112."], "first_starts_that_became_something_else_on_PET-MAD": {"ring-C5*": 1}, "formation_energy_eV": {"reaction": "5 CH4(g) → CCCCC* + 10 H2(g)", "rev-vdW-DF2": 7.6, "r²SCAN+rVV10": 8.3, "optB88-vdW": 7.61, "RPBE": 9.0, "range": "1.40 eV, 17% of their mean size (0.70 eV without RPBE)", "signs": "agree"}, "formation_energy_per_atom_eV": {"rev-vdW-DF2": 1.52, "r²SCAN+rVV10": 1.66, "optB88-vdW": 1.52, "RPBE": 1.8}, "in_rev-vdW-DF2": {"bonded": "C to 3 Ir; C to 1 Ir; C to 2 Ir", "bonds_to_the_slab_Å": {"C1–Ir(s)": [2.02, 2.02, 2.26], "C2–Ir(s)": [2.19], "C5–Ir(s)": [1.99, 1.99]}, "own_bonds_Å": {"C1–C2": 1.36, "C2–C3": 1.3, "C3–C4": 1.28, "C4–C5": 1.33}, "bader_charge_e": -0.76, "bader_charges_e": {"C1": -0.26, "C2": -0.2, "C3": -0.01, "C4": -0.06, "C5": -0.24}, "work_function_eV": {"clean": 5.53, "with_it": 5.53}, "d_band_centre_of_the_bonded_atoms_when_clean_eV": -1.98, "largest_move_of_a_slab_atom_Å": 0.13, "wavenumbers_cm-1": "141 178 244 311 319 363 376 378 447 452 463 871 1261 1694 1833", "poses_and_their_eV_above_it_on_the_structures_mesh": [["C to 3 Ir; C to 1 Ir; C to 2 Ir", 0.0], ["C to 3 Ir (×2); C to 2 Ir (×3)", 0.05], ["C to 2 Ir (×4); C to 4 Ir", 0.28]], "structure_Å": "C1 0.00 0.00 1.15; C2 -0.83 -1.02 1.50; C3 -1.60 -1.96 1.96; C4 -2.41 -2.95 1.92; C5 -3.13 -3.84 1.25; Ir(s) -0.83 -1.02 -0.69; Ir(s) -0.53 1.63 0.08; Ir(s) 1.70 -0.19 0.08; Ir(s) -4.74 -3.62 0.09; Ir(s) -2.60 -5.37 0.09"}, "run_times": ["a search for a fragment's poses with the learned potential PET-MAD (77 atoms): 681 s on 16 vCPUs (Intel Xeon).", "relaxations with a learned potential, and not DFT (77 atoms): 16 s on one shared H100.", "rev-vdW-DF2 relaxation of a slab, 4 runs (72 to 77 atoms): 37 to 238 s each on 16 vCPUs (AMD EPYC, Intel Xeon).", "rev-vdW-DF2 single point on a slab, with a search for lower electronic states, 4 runs (72 to 77 atoms): 26 to 604 s each on 16 vCPUs (AMD EPYC, Intel Xeon).", "r²SCAN+rVV10 single point on a slab, with a search for lower electronic states, 2 runs (72 to 77 atoms): 165 to 199 s each on 16 vCPUs (AMD EPYC).", "optB88-vdW single point on a slab, with a search for lower electronic states, 2 runs (72 to 77 atoms): 40 to 44 s each on 16 vCPUs (AMD EPYC).", "RPBE single point on a slab, with a search for lower electronic states, 2 runs (72 to 77 atoms): 47 to 109 s each on 16 vCPUs (AMD EPYC, Intel Xeon).", "rev-vdW-DF2 force constants of an adsorbate by finite differences in the DFT code (77 atoms): 548 s on 16 vCPUs (AMD EPYC)."]}